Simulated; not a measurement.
{"formula": "SrAl12", "space_group": "I4/mmm", "property": "Bader charges", "method": {"name": "r²SCAN, with Bader's analysis of the density", "program": "our DFT code", "known_error": "In our tests on over 100 crystals, our DFT code's and VASP's mean charges of an element differed by 0.01 e in the median, and by about 0.3 e at most, in perchlorates, where our DFT code's match a calculation with all the electrons."}, "notes": ["Sites are numbered by element in the order of the structure's list, and are given only where an element's atoms differ by 0.05 e or more.", "A Bader charge is not an oxidation state: in a salt it's usually smaller, and in an alloy it also counts how the atoms share the space.", "Our own script averages the atoms' charges, and gives any maximum of the density on a bond between two like atoms of a non-metal or metalloid to those atoms.", "Electrons between the atoms, as in an electride, count as an atom's unless the density has a maximum there."], "values": {"mean_charges_e": {"Sr": 1.29, "Al": -0.11}, "charges_of_unlike_sites_e": {"Al1": -0.18, "Al2": 0.08, "Al3": -0.23}, "mean_basin_volumes_Å3": {"Sr": 18.5, "Al": 18.1}}, "structure": {"cell": {"a": 9.352, "c": 5.379}, "sites": [["Sr", "2a", 0, 0, 0], ["Al", "8f", 0.25, 0.25, 0.25], ["Al", "8i", 0.3562, 0, 0], ["Al", "8j", 0.2718, 0.5, 0]], "relaxed_in": "r²SCAN", "starting_structure": "a calculated one from the Alexandria database"}, "ground_state": {"method": "r²SCAN", "program": "our DFT code", "energy_above_hull_meV_per_atom": 51, "magnetic_order": "none"}, "run_times": {"this_property": ["Our DFT code, r²SCAN single point with Bader charges (13 atoms, 384 k-points): 23 s on 4 vCPUs (AMD EPYC)."]}}